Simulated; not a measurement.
{"formula": "MgNb3O8", "space_group": "Cm", "property": "Raman spectrum", "method": {"name": "harmonic modes at Γ, from force constants by displacements in r²SCAN", "program": "The DFT code, with our own scripts for the modes and their symmetries", "known_error": "In our tests on 11 magnets with a gap, ten of them with a U, half of 62 measured Raman lines were met within 1.2%, and nine in ten within 3.8%."}, "notes": ["Only a few kinds of bond are examined in naming a mode's motion, so it may also stretch others.", "The lines' areas aren't calculated.", "The magnetic order has less symmetry than the atoms, and the modes are averaged over its domains, so any splitting that it causes is left out.", "Scattering by magnons is left out.", "Wavevectors q are in the reciprocal axes of the conventional cell.", "The remaining notes are on the crystal's structure and ground state.", "r²SCAN can choose the wrong magnetic order, or give one to a crystal that really has none."], "caution": "Some of these results are doubtful; see the notes after them.", "values": {"lines_allowed_by_symmetry": 33, "strongest_line_cm-1": null, "strongest_line_percent_of_area": null, "strongest_line_efficiency_1e-9_per_cm_per_sr": null, "total_efficiency_1e-9_per_cm_per_sr": null, "lines": [{"frequency_cm-1": 90, "symmetry": "A″", "kinetic_energy_and_motion": "Nb 92%"}, {"frequency_cm-1": 123, "symmetry": "A′", "kinetic_energy_and_motion": "Nb 72%, O 24%"}, {"frequency_cm-1": 140, "symmetry": "A″", "kinetic_energy_and_motion": "Nb 85%"}, {"frequency_cm-1": 148, "symmetry": "A′", "kinetic_energy_and_motion": "Nb 63%, O 27%"}, {"frequency_cm-1": 167, "symmetry": "A′", "kinetic_energy_and_motion": "O 64%, Nb 33%"}, {"frequency_cm-1": 197, "symmetry": "A″", "kinetic_energy_and_motion": "O 72%"}, {"frequency_cm-1": 208, "symmetry": "A′", "kinetic_energy_and_motion": "O 78%, Nb 18%"}, {"frequency_cm-1": 232, "symmetry": "A″", "kinetic_energy_and_motion": "O 76%"}, {"frequency_cm-1": 254, "symmetry": "A′", "kinetic_energy_and_motion": "O 61%, Nb 38%"}, {"frequency_cm-1": 262, "symmetry": "A″", "kinetic_energy_and_motion": "O 75%, Mg 16%"}, {"frequency_cm-1": 271, "symmetry": "A′", "kinetic_energy_and_motion": "O 61%, Nb 34%"}, {"frequency_cm-1": 272, "symmetry": "A″", "kinetic_energy_and_motion": "O 92%"}, {"frequency_cm-1": 281, "symmetry": "A′", "kinetic_energy_and_motion": "O 85%"}, {"frequency_cm-1": 287, "symmetry": "A″", "kinetic_energy_and_motion": "O 74%, Mg 21%"}, {"frequency_cm-1": 295, "symmetry": "A′", "kinetic_energy_and_motion": "O 62%, Mg 23%"}, {"frequency_cm-1": 309, "symmetry": "A′", "kinetic_energy_and_motion": "O 58%, Mg 29%"}, {"frequency_cm-1": 330, "symmetry": "A′", "kinetic_energy_and_motion": "O 66%, Mg 25%"}, {"frequency_cm-1": 354, "symmetry": "A′", "kinetic_energy_and_motion": "O 58%, Nb 37%"}, {"frequency_cm-1": 377, "symmetry": "A′", "kinetic_energy_and_motion": "O 52%, Nb 25%, Mg 23%"}, {"frequency_cm-1": 382, "symmetry": "A′", "kinetic_energy_and_motion": "O 47%, Mg 33%, Nb 20%"}, {"frequency_cm-1": 415, "symmetry": "A′", "kinetic_energy_and_motion": "O 88%; stretches Nb–O"}, {"frequency_cm-1": 420, "symmetry": "A″", "kinetic_energy_and_motion": "O 81%, Mg 19%; stretches Nb–O"}, {"frequency_cm-1": 430, "symmetry": "A′", "kinetic_energy_and_motion": "O 83%"}, {"frequency_cm-1": 449, "symmetry": "A′", "kinetic_energy_and_motion": "O 73%, Nb 24%"}, {"frequency_cm-1": 475, "symmetry": "A′", "kinetic_energy_and_motion": "O 92%; stretches Nb–O"}, {"frequency_cm-1": 495, "symmetry": "A′", "kinetic_energy_and_motion": "O 83%"}, {"frequency_cm-1": 534, "symmetry": "A″", "kinetic_energy_and_motion": "O 91%; stretches Nb–O"}, {"frequency_cm-1": 559, "symmetry": "A″", "kinetic_energy_and_motion": "O 95%; stretches Nb–O"}, {"frequency_cm-1": 634, "symmetry": "A″", "kinetic_energy_and_motion": "O 96%; stretches Nb–O"}, {"frequency_cm-1": 651, "symmetry": "A′", "kinetic_energy_and_motion": "O 98%; stretches Nb–O"}, {"frequency_cm-1": 685, "symmetry": "A′", "kinetic_energy_and_motion": "O 94%; stretches Nb–O"}, {"frequency_cm-1": 770, "symmetry": "A′", "kinetic_energy_and_motion": "O 95%; stretches Nb–O"}, {"frequency_cm-1": 924, "symmetry": "A′", "kinetic_energy_and_motion": "O 89%; stretches Nb–O"}], "optical_modes_by_where_symmetry_allows_them": {"Raman and infrared": "22A′ + 11A″"}}, "structure": {"cell": {"a": 12.598, "b": 3.922, "c": 6.759, "beta": 106.79}, "sites": [["Mg", "2a", 0, 0, 0], ["Nb", "2a", 0.0941, 0, 0.5756], ["Nb", "2a", 0.301, 0, 0.0161], ["Nb", "2a", 0.3999, 0, 0.6035], ["O", "2a", 0.061, 0, 0.3036], ["O", "2a", 0.1474, 0, 0.9294], ["O", "2a", 0.2541, 0, 0.6559], ["O", "2a", 0.3394, 0, 0.3124], ["O", "2a", 0.4478, 0, 0.9309], ["O", "2a", 0.5684, 0, 0.6151], ["O", "2a", 0.8271, 0, 0.0106], ["O", "2a", 0.9385, 0, 0.6456]], "relaxed_in": "r²SCAN", "starting_structure": "a calculated one from the Alexandria database"}, "ground_state": {"method": "r²SCAN", "program": "dft", "energy_above_hull_meV_per_atom": 56, "magnetic_order": "antiferromagnetic"}, "notes_on_the_results": {"notes": ["No program here can calculate the response to a field of this crystal in r²SCAN.", "Its harmonic spectrum, by frozen waves, has a mode of 78i cm⁻¹ at q = (1/2, 1/2, 0), so the crystal may distort at 0 K, and all of this is for the undistorted structure.", "The remaining notes are on the crystal's structure and ground state.", "In r²SCAN, a gap as narrow as this crystal's is often half the real one, or less."]}, "run_times": {"this_property": ["r²SCAN finite-difference Γ-point phonons with their ground state (24 atoms, 140 k-points, spin-polarised): 44 min on 16 vCPUs (AMD EPYC)."]}}